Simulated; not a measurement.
{"film": "amorphous InGaZnO₄", "defect": "one added H", "method": "Plane-wave PAW DFT in VASP 6.6.1, with the potentials In_d, Ga_d_GW, Zn, O and H, at 450 eV, in a periodic amorphous cell of about 72 metal atoms, made self-consistent at the one k-point (¼, ¼, ¼). Each run begins with a rough one in PBEsol, which in a charged cell gives a BRMIX warning, as it starts from neutral atoms. Every run is a single point at a structure that r²SCAN relaxed in our DFT code, in a cell that a learned potential had quenched. A defect's structure is a minimum from a search about one site. It needn't be the lowest there, nor its charge the stable one. The cell has one defect for about 100 O, and a uniform background cancels any charge. Its O are matched to the perfect film's by the least movement, which also names any vacant site, and a distance from the defect is from the nearest of that site and its H. r²SCAN and LAK are meta-GGAs, and HSE06 is a screened hybrid. A quadrupole coupling, as NMR sees it, is C_Q = eQV_zz/h, where V_zz is the largest principal value in size of the electric field gradient at the nucleus, with the atoms at rest and no spin. η is that tensor's asymmetry, from 0 to 1, and near 1 the sign of C_Q means little. Q is 2.85783 for ²H, −25.58 for ¹⁷O, 772 for ¹¹⁵In, 107 for ⁷¹Ga and 122 for ⁶⁷Zn, in mb (Pyykkö, Mol. Phys. 116, 1328, 2018), the last good to 8%. The cores are frozen, so their polarisation is left out. The atoms described are any H, any hydroxyl's O, the nearest metal to any H on metal and, where electrons are trapped, the nearby metal or pair of metals whose spheres gain most s electrons in r²SCAN. Beside an H, those must also match the metals that hold the electrons in our DFT code. If that leaves no O or no metal, the most changed one is added, which is that within 4 Å whose 1s level the defect moves most, up or down. In, Ga and Zn count as bonded to O within 2.65, 2.35 and 2.5 Å, and to H within 2.45, 2.2 and 2.25, and H to O within 1.3.", "film's_making": "The film is modelled by 8 cubic, periodic and stoichiometric cells of 168 atoms, with no surface and no hydrogen of their own. A learned potential cooled each from a melt, at 10 K/ps from 1,900 to 700 K, at no pressure. r²SCAN relaxed the cells to zero pressure, though a cube keeps a shear stress of about 1 GPa, and aged them: it put a vacancy (neutral, and +2) or a proton at each O, or a hydride beside each metal atom, relaxed, undid that and relaxed again, and kept any form that was over 0.04 eV lower with no O–O or metal–metal bond. A wider search can still find lower ones. A sputtered or ALD film isn't made so, and its structure may differ.", "known_errors": "Against PySCF's r²SCAN with all electrons in 11 small molecules, the gradients at In, Ga and Zn were on average 10 to 12% too small with the usual potentials, and 2 to 4% with semicore ones, which free the next s and p shells. With either they were about 4% too small at O, and 3% too large at H. In four cells of amorphous InGaZnO₄, semicore potentials raised In's by 10%, Ga's by 9% and Zn's by 4%. No value here is corrected for that. In five defects' cells with the usual potentials, a cutoff of 600 eV or four k-points moved an element's in r²SCAN by under 1% on average. No larger cell was tried, and no second code has repeated a film.", "lab_check": "Against seven measured couplings of Zn, Ga and O in crystalline oxides and hydroxides, r²SCAN's median miss was 20%, which misses our bar of 15%, LAK's 20% and HSE06's 18%. r²SCAN's were 20 to 26% too small at three Ga, 43% at the one Zn, and up to 17% too large at three O. With semicore potentials, which we tried afterwards, its median miss was 18%. We found none at In or H, or in a film.", "series": "Quadrupole couplings: added H atoms in amorphous InGaZnO₄", "cell": {"name": "cell 2, site 164", "atoms_with_no_defect": "In24 Ga24 Zn24 O96", "side_Å": 12.93, "film's_density_g/cm³": 5.84}, "charge": "−1", "hydrogen_is": "a hydroxyl", "atoms_within_4_Å_of_the_defect_or_described_below,_by_their_numbers_in_this_cell,_xyz_in_Å": "H 168: 0.00 0.00 0.00; O 127: -0.77 -0.21 0.56; O 164: -0.24 -0.47 -2.16; O 139: 1.66 1.13 1.15; In 15: 0.38 0.05 2.45; In 11: -1.43 -1.84 -0.94; In 8: -2.00 1.55 -0.38; Zn 49: 2.79 -0.26 0.57; O 161: 1.65 -1.51 1.87; Ga 45: 1.18 2.78 0.57; O 99: 2.82 -1.04 -1.18; O 80: 1.05 2.88 -1.25; Zn 66: 1.52 -1.21 -2.76; O 74: -3.21 -0.02 -1.08; O 94: -0.04 -3.38 -0.48; O 90: -0.39 3.41 1.41; Zn 67: 1.53 1.99 -2.85; Ga 29: -0.85 0.23 -3.78; In 17: 0.97 -3.52 1.33; In 0: -1.44 4.01 -1.65", "about_this_form": ["Its H is bonded as at charge +1, and metals nearby trap the two further electrons. Except in Ga-rich films with no In, such forms nearly always lie over their site's form at +1 in HSE06, even with the Fermi level at the conduction edge.", "The film doesn't go back once this defect is undone, so its changes include a lasting rearrangement."], "nuclei": [{"nucleus": "²H of atom 168", "is": "a hydroxyl's H", "neighbours_(and_how_many_O_each_metal_has)": "nearest O at 0.977 and 2.22 Å; its O has In at 2.23 Å (5 O), In at 2.31 Å (6 O), In at 2.34 Å (3 O)", "C_Q_MHz": {"r²SCAN": 0.265, "LAK": 0.264, "HSE06": 0.268}, "η": {"r²SCAN": 0.01, "LAK": 0.01, "HSE06": 0.0}}, {"nucleus": "¹⁷O of atom 127", "is": "a hydroxyl's O", "neighbours_(and_how_many_O_each_metal_has)": "In at 2.23 Å (5 O), In at 2.31 Å (6 O), In at 2.34 Å (3 O); H at 0.977 Å", "from_the_defect_Å": 0.98, "in_the_perfect_film": "In at 2.07 Å (5 O), In at 2.11 Å (5 O), In at 2.18 Å (6 O)", "moved_from_there_Å": 0.19, "in_the_perfect_film_in_r²SCAN": {"C_Q_MHz": 6.21, "η": 0.3}, "C_Q_MHz": {"r²SCAN": -4.93, "LAK": -5.34, "HSE06": -4.87}, "η": {"r²SCAN": 0.31, "LAK": 0.25, "HSE06": 0.37}}, {"nucleus": "¹¹⁵In of atom 8", "is": "a metal with a share of the trapped electrons", "neighbours": "O at 2.10, 2.30 and 2.34 Å; nearest metal In at 2.82 Å", "from_the_defect_Å": 2.56, "in_the_perfect_film": "O at 2.11, 2.12, 2.12, 2.17 and 2.21 Å; nearest metal Zn at 3.21 Å", "moved_from_there_Å": 0.42, "s_electrons_gained_in_r²SCAN": 0.26, "in_the_perfect_film_in_r²SCAN": {"C_Q_MHz": 265, "η": 0.25}, "C_Q_MHz": {"r²SCAN": -400, "LAK": -410, "HSE06": -424}, "η": {"r²SCAN": 0.15, "LAK": 0.16, "HSE06": 0.15}}, {"nucleus": "¹¹⁵In of atom 0", "is": "a metal with a share of the trapped electrons", "neighbours": "O at 2.15, 2.18, 2.25 and 2.29 Å; nearest metal In at 2.82 Å", "from_the_defect_Å": 4.57, "in_the_perfect_film": "O at 2.06, 2.11, 2.14, 2.27, 2.33 and 2.54 Å; nearest metal Zn at 3.08 Å", "moved_from_there_Å": 0.3, "s_electrons_gained_in_r²SCAN": 0.06, "in_the_perfect_film_in_r²SCAN": {"C_Q_MHz": -295, "η": 0.78}, "C_Q_MHz": {"r²SCAN": -178, "LAK": -176, "HSE06": -185}, "η": {"r²SCAN": 0.34, "LAK": 0.4, "HSE06": 0.38}}], "other_atoms_within_4_Å": {"columns": "the atom (and its neighbours), its distance from the defect in Å, C_Q in MHz in the perfect film in r²SCAN, the same here in r²SCAN, LAK and HSE06, and η here in r²SCAN", "rows": ["O 164 (InGaZn) 2.22 4.76 4.44 4.19 4.60 0.57", "O 139 (InGaZn, was InGaZn2) 2.31 -3.08 4.65 4.26 4.86 0.55", "In 15 (5 O) 2.48 -306 307 301 322 0.95", "In 11 (6 O) 2.51 -78 136 133 143 0.73", "Zn 49 (4 O) 2.86 -23.4 25.5 26.0 26.1 0.85", "O 161 (In3Zn) 2.91 2.10 2.36 2.14 2.55 0.22", "Ga 45 (4 O) 3.08 -15.2 12.8 12.9 13.3 0.16", "O 99 (Zn4) 3.23 2.35 2.37 2.21 2.45 0.68", "O 80 (GaZn2, was InGaZn2) 3.31 -2.81 -3.85 -3.67 -4.04 0.61", "Zn 66 (4 O) 3.38 17.8 15.7 15.9 16.0 0.76", "O 74 (In3Zn) 3.39 4.89 4.51 4.15 4.78 0.35", "O 94 (In3) 3.42 4.91 5.15 4.76 5.45 0.31", "O 90 (In2Ga, was In3Ga) 3.71 3.67 4.94 4.59 5.18 0.76", "Zn 67 (4 O) 3.80 -23.8 -26.1 -26.5 -27.5 0.93", "Ga 29 (4 O) 3.88 11.2 12.0 12.0 12.5 0.22", "In 17 (6 O) 3.89 117 -153 -151 -160 0.76"]}, "run_times": ["r²SCAN ground state, with core levels and field gradients, in VASP, 2 runs (168 to 169 atoms): 495 to 1,333 s each on 16 vCPUs (AMD EPYC).", "LAK ground state, with core levels and field gradients, in VASP (169 atoms): 1,261 s on 16 vCPUs (AMD EPYC).", "HSE06 ground state, with core levels and field gradients, in VASP (169 atoms): 2,900 s on 16 vCPUs (Intel Xeon)."]}